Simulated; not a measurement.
{"fragment": "BBB", "formula": "B3", "face": "NiSi₂(111)", "about": "Part of a survey of atoms and small clusters of C, B, Si and P, some with N or O, which a precursor or co-reactant might leave in the thermal atomic layer deposition of NiSi2 on itself. The slab was cut from the crystal at rev-vdW-DF2's lattice (a = 5.437 Å), and is 10.9 Å thick, with its lowest 50% of atoms held and Si outermost. In rev-vdW-DF2 it had the lowest surface energy of 18 endings of 9 low-index faces that aren't polar, each in its smallest cell, at chemical potentials midway between those of the film's equilibria with its two neighbouring solids. In rev-vdW-DF2's tests of this slab with Cl, CO and an adatom, a finer k-mesh than the energies' moved an energy of adsorption by up to 0.02 eV (2.5%), a wider cell (where the site was the same) by 0.009 eV (1.1%), and more held layers by 0.01 eV (1.2%), where the percentages are of those energies' mean size.", "method": "Plane-wave PAW DFT. rev-vdW-DF2 made the structures and vibrations, from starts that learned potentials proposed, and r²SCAN+rVV10, optB88-vdW and RPBE are single points on those structures. optB88-vdW is close kin to rev-vdW-DF2, so their agreement shows little, and RPBE has no dispersion, so it binds large fragments too weakly. A star marks what is adsorbed. Each fragment is alone in its cell on a clean face, where a film that grows is crowded and rough. Energies are electronic, with no zero-point energy unless they say so. The slab is Ni36Si72, with its lowest 54 atoms held, in a cell of 1.15 nm² by 25 Å, with a dipole correction. Its k-mesh is 2×2 shifted for structures and 3×3 shifted for energies, which are extrapolated from a Gaussian smearing of 0.2 eV. Each energy had a search for lower electronic states. rev-vdW-DF2's also tested for a magnet, and the other methods have spin only where it found one. Free molecules and solids were relaxed in rev-vdW-DF2 too, in cells and meshes of their own, and each method has one cutoff for them and the slab. Atoms count as bonded within 1.22 times the sum of their covalent radii plus 0.1 Å, and hollows of different stacking aren't told apart. Wavenumbers are with the slab held still, so by the reduced mass the stretch of a bond to one of its atoms is too low, by up to about half where that atom is much the lighter.", "search": "The learned potential PET-MAD relaxed 112 starts, which were made by docking it at random sites. It then tried 64 changes to the lowest. Another learned potential relaxed 144 more starts. DFT relaxed 5 of the proposed structures.", "known_errors": ["Against 9 binding energies of H, O and small molecules on Ru, Rh and Ir, derived from measurements, the mean absolute error was 0.33 eV (29% of the mean size) in rev-vdW-DF2, 0.49 (43%) in r²SCAN+rVV10, 0.33 (29%) in optB88-vdW and 0.29 (25%) in RPBE. In rev-vdW-DF2, all of them were too strong. RPBE's error is mostly that of NH₃ and two alkanes, which it binds too weakly or not at all. In rev-vdW-DF2, 7 differences between them of over 0.2 eV (0.61 on average) were 25% off, and 100% had the right sign. So rev-vdW-DF2 missed our pass mark (0.2 eV and 25%, with differences under 50% off and 85% right in sign). Trends between faces are barely tested. No measured case had a halogen, a precursor or a large ligand, or was on Mo or a compound.", "No measured case had B, Si, P, a bare cluster or a C–C scission, and the error in an energy of formation grows with each atom.", "A random 75 early fragments were searched again, about three times as hard and from another seed. In rev-vdW-DF2 that found a state over 0.1 eV lower (3% of a mean formation energy) in 6 of them, by at most 0.8 eV. The larger ones among them had had about 50 to 65 starts on PET-MAD, where later ones have 112."], "first_starts_that_became_something_else_on_PET-MAD": {"cyclo[BBB]*": 31}, "formation_energy_eV": {"reaction": "3 BH3(g) → BBB* + 4.5 H2(g)", "rev-vdW-DF2": -0.54, "r²SCAN+rVV10": -0.35, "optB88-vdW": -0.24, "RPBE": 0.0, "range": "0.54 eV, 191% of their mean size (0.30 eV without RPBE)", "signs": "too near zero to tell"}, "formation_energy_per_atom_eV": {"rev-vdW-DF2": -0.18, "r²SCAN+rVV10": -0.12, "optB88-vdW": -0.08, "RPBE": 0.0}, "in_rev-vdW-DF2": {"bonded": "B to 2 Ni and 2 Si; B to 1 Ni and 2 Si (×2)", "bonds_to_the_slab_Å": {"B1–Si(s)": [2.02, 2.25], "B1–Ni(s)": [2.04, 2.47], "B2–Si(s)": [2.04, 2.32], "B2–Ni(s)": [2.18], "B3–Si(s)": [1.96, 2.01], "B3–Ni(s)": [2.23]}, "own_bonds_Å": {"B1–B2": 1.68, "B2–B3": 1.66}, "bader_charge_e": -1.84, "bader_charges_e": {"B1": -0.68, "B2": -0.2, "B3": -0.96}, "work_function_eV": {"clean": 4.74, "with_it": 4.95}, "d_band_centre_of_the_bonded_atoms_when_clean_eV": -2.67, "largest_move_of_a_slab_atom_Å": 1.08, "wavenumbers_cm-1": "245 324 348 454 496 511 535 834 958", "poses_and_their_eV_above_it_on_the_structures_mesh": [["B to 2 Ni and 2 Si; B to 1 Ni and 2 Si (×2)", 0.0], ["B to 1 Ni and 2 Si (×2); B to 2 Ni and 2 Si", 0.0], ["B to 1 Ni and 1 Si; B to 1 Ni and 2 Si; B to 1 Ni and 3 Si", 0.11], ["B to 1 Ni and 3 Si; B to 1 Ni and 2 Si (×2)", 0.17]], "structure_Å": "B1 0.00 0.00 0.49; B2 0.38 -1.49 1.17; B3 2.00 -1.81 1.29; Si(s) -0.73 -0.71 -1.51; Ni(s) -0.71 1.50 -0.70; Ni(s) 1.25 -1.68 -0.81; Si(s) 1.99 0.13 0.76; Si(s) -0.72 -2.85 0.12; Si(s) 3.20 -2.89 0.17"}, "notes_on_the_results": {"doubts": ["It moves an atom of the slab by 1.08 Å, so it doesn't simply lie on the face as that was cut."]}, "run_times": ["a search for a fragment's poses with the learned potential PET-MAD (111 atoms): 755 s on 16 vCPUs (Intel Xeon).", "relaxations with a learned potential, and not DFT (111 atoms): 11 s on one shared H100.", "rev-vdW-DF2 relaxation of a slab, 6 runs (108 to 111 atoms): 33 to 135 s each on 16 vCPUs (AMD EPYC, Intel Xeon).", "rev-vdW-DF2 single point on a slab, with a search for lower electronic states, 3 runs (108 to 111 atoms): 17 to 366 s each on 16 vCPUs (AMD EPYC).", "r²SCAN+rVV10 single point on a slab, with a search for lower electronic states, 2 runs (108 to 111 atoms): 138 to 141 s each on 16 vCPUs (AMD EPYC).", "optB88-vdW single point on a slab, with a search for lower electronic states, 2 runs (108 to 111 atoms): 29 to 128 s each on 16 vCPUs (AMD EPYC, Intel Xeon).", "RPBE single point on a slab, with a search for lower electronic states, 2 runs (108 to 111 atoms): 36 to 42 s each on 16 vCPUs (AMD EPYC).", "rev-vdW-DF2 force constants of an adsorbate by finite differences in the DFT code (111 atoms): 254 s on 16 vCPUs (AMD EPYC)."]}